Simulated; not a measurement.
{"formula": "Mn2Cu", "space_group": "P-1", "property": "Bader charges", "method": {"name": "r²SCAN, with Bader's analysis of the density", "program": "our DFT code", "known_error": "In our tests on over 100 crystals, our DFT code's and VASP's mean charges of an element differed by 0.01 e in the median, and by about 0.3 e at most, in perchlorates, where our DFT code's match a calculation with all the electrons."}, "notes": ["A Bader charge is not an oxidation state: in a salt it's usually smaller, and in an alloy it also counts how the atoms share the space.", "Our own script averages the atoms' charges, and gives any maximum of the density on a bond between two like atoms of a non-metal or metalloid to those atoms.", "Electrons between the atoms, as in an electride, count as an atom's unless the density has a maximum there.", "The remaining notes are on the crystal's structure and ground state.", "r²SCAN can give a metal moments that are too large, or that the real one lacks, and can choose the wrong order.", "r²SCAN's large moments on Mn made several metals' volumes over 5% too large in our tests."], "caution": "The crystal's structure or ground state is in some doubt; see the notes after the results.", "structure": {"cell": {"a": 4.465, "b": 4.619, "c": 4.901, "alpha": 94.09, "beta": 109.41, "gamma": 118.88}, "sites": [["Mn", "2i", 0.053, 0.4067, 0.2454], ["Mn", "2i", 0.2863, 0.2559, 0.761], ["Cu", "2i", 0.3957, 0.0823, 0.2627]], "relaxed_in": "r²SCAN", "starting_structure": "a calculated one from the Alexandria database"}, "values": {"mean_charges_e": {"Mn": 0.29, "Cu": -0.58}, "mean_basin_volumes_Å3": {"Mn": 12.9, "Cu": 14.3}}, "ground_state": {"method": "r²SCAN", "program": "our DFT code", "energy_above_hull_meV_per_atom": 55, "magnetic_order": "antiferromagnetic"}, "notes_on_the_results": {"notes": ["The remaining notes are on the crystal's structure and ground state.", "The crystal's relaxation began in space group C2/c with 6 atoms in the primitive cell, and didn't keep that symmetry.", "The crystal lies 55 meV per atom above another structure of this formula, one from our own calculations in space group I4/mmm.", "A non-collinear magnetic order, of which none was calculated, is likely to be lower."]}, "run_times": {"this_property": ["Our DFT code, r²SCAN single point with Bader charges (12 atoms, 605 k-points, spin-polarised): 94 s on 16 vCPUs (Intel Xeon)."]}}